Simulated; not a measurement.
{"formula": "C17H13N", "space_group": "C2/c", "property": "relaxed structure and formation energy", "method": {"name": "r²SCAN+rVV10", "program": "dft", "known_error": "On molecular and organic crystals with hydrogen in our tests, none with a Hubbard U, it put 14 formation energies 0.1 eV per atom below their measured enthalpies, and made volumes 5% too small, on average. Its competing phases and elements may have used any of our builds. Put on one zero, their energies agreed within 0.13 meV per atom in nine of ten, but about one magnetic run in fifty ended in another state."}, "notes": ["The hull is built from a list of measured and predicted phases of these elements, in the same method. Most of those were relaxed by a learned potential and then loosely by DFT, which in a few left the potential's cell as it was.", "The formation energy leaves out zero-point energy, which matters with so much hydrogen.", "The cohesive energy is relative to free atoms, and not to free molecules.", "An organic compound can lie far above the hull and still keep, since its bonds change only over high barriers.", "The groups are judged by their atoms' distances, and leave out bonds to metals.", "A label such as C1 counts that element's sites, in the structure's order.", "The formation energy is relative to graphite, H₂ molecules and N₂ molecules.", "Our list of phases has no other structure of this formula, so none was compared.", "In a crystal of molecules, the gap in r²SCAN+rVV10 was typically 35 to 45% narrower than by G₀W₀ in our tests."], "structure": {"cell": {"a": 26.669, "b": 6.418, "c": 7.01, "beta": 102.06}, "sites": [["C", "4e", 0, 0.1644, 0.25], ["C", "8f", 0.0427, 0.1627, 0.7509], ["C", "8f", 0.0455, 0.0549, 0.2551], ["C", "8f", 0.0949, 0.1595, 0.2605], ["C", "8f", 0.097, 0.3535, 0.1711], ["C", "8f", 0.141, 0.0643, 0.3516], ["C", "8f", 0.1438, 0.4481, 0.17], ["C", "8f", 0.1877, 0.1595, 0.3505], ["C", "8f", 0.1893, 0.3509, 0.2588], ["H", "4e", 0, 0.3338, 0.25], ["H", "8f", 0.0617, 0.4276, 0.0974], ["H", "8f", 0.0768, 0.2534, 0.7469], ["H", "8f", 0.1404, 0.0833, 0.9261], ["H", "8f", 0.1447, 0.4029, 0.598], ["H", "8f", 0.2229, 0.0842, 0.4234], ["H", "8f", 0.2258, 0.4246, 0.2572], ["N", "4e", 0, 0.7296, 0.25]], "relaxed_in": "r²SCAN+rVV10", "before_relaxation": {"source": "a measured one from the Crystallography Open Database", "space_group": "P-1", "cell": {"a": 6.513, "b": 7.368, "c": 13.814, "alpha": 101.85, "beta": 103.59, "gamma": 90.06}, "sites": [["C", "2i", 0.0135, 0.2468, 0.4101], ["C", "2i", 0.0213, 0.8456, 0.8726], ["C", "2i", 0.0681, 0.2435, 0.3116], ["C", "2i", 0.0677, 0.8469, 0.7806], ["C", "2i", 0.1036, 0.2535, 0.5901], ["C", "2i", 0.113, 0.7514, 0.4156], ["C", "2i", 0.1602, 0.2456, 0.1238], ["C", "2i", 0.1648, 0.2493, 0.4996], ["C", "2i", 0.1971, 0.7504, 0.5847], ["C", "2i", 0.2117, 0.3466, 0.7793], ["C", "2i", 0.2526, 0.3319, 0.3062], ["C", "2i", 0.2561, 0.2565, 0.6886], ["C", "2i", 0.297, 0.3354, 0.2148], ["C", "2i", 0.35, 0.3456, 0.8718], ["C", "2i", 0.4164, 0.8335, 0.2135], ["C", "2i", 0.4468, 0.1681, 0.6947], ["C", "2i", 0.4648, 0.7483, 0.1253], ["H", "2i", 0.0871, 0.4086, 0.7779], ["H", "2i", 0.1133, 0.9068, 0.9328], ["H", "2i", 0.1565, 0.7556, 0.3566], ["H", "2i", 0.1912, 0.2473, 0.0616], ["H", "2i", 0.1914, 0.9088, 0.7795], ["H", "2i", 0.2902, 0.8932, 0.2115], ["H", "2i", 0.2991, 0.7485, 0.6442], ["H", "2i", 0.3074, 0.248, 0.4994], ["H", "2i", 0.3191, 0.4078, 0.932], ["H", "2i", 0.3477, 0.3898, 0.3662], ["H", "2i", 0.3739, 0.7529, 0.063], ["H", "2i", 0.4196, 0.3983, 0.2132], ["H", "2i", 0.482, 0.109, 0.6349], ["N", "2i", 0.2627, 0.7503, 0.5008]]}}, "values": {"formation_energy_eV_per_atom": 0.017, "energy_above_hull_meV_per_atom": 168, "cohesive_energy_eV_per_atom": 5.34, "band_gap_eV": 3.38, "gap_is_direct": true, "least_direct_gap_eV": 3.38, "density_g_per_cm3": 1.31, "volume_Å3_per_atom": 9.46, "magnetic_order": "none", "covalent_groups_of_non_metals_per_formula_unit": {"C17H13N": 1}, "dimensions_of_bonding": 0, "is_polar": false, "nearest_neighbours_Å": {"C–H": 1.08, "C–N": 1.33, "C–C": 1.39}, "neighbours": {"C1, C5, C6, C7, C8 and C9": "1 H at 1.08 to 1.09 Å and 2 C at 1.39 to 1.40 Å (C–C–C 120 to 121°)", "C2": "1 H at 1.08 Å, 1 N at 1.33 Å and 1 C at 1.40 Å (N–C–C 124°)", "C3 and C4": "3 C at 1.40 to 1.47 Å", "H1, H2, H3, H4, H5, H6 and H7": "1 C at 1.08 to 1.09 Å", "N": "2 C at 1.33 Å (117° apart)"}, "lowest_mixture_of_other_formulas": [{"formula": "C", "share_of_atoms": 0.468}, {"formula": "CH4", "space_group": "I-43m", "share_of_atoms": 0.403, "formation_energy_eV_per_atom": -0.258, "structure_is_from": "the Materials Project"}, {"formula": "NH3", "space_group": "P2_13", "share_of_atoms": 0.129, "formation_energy_eV_per_atom": -0.365, "structure_is_from": "the Materials Project"}], "energy_above_that_mixture_meV_per_atom": 168}, "measured": ["Measured at 297 K, in space group P-1: a = 6.513 Å, b = 7.368 Å, c = 13.814 Å, α = 101.85°, β = 103.59° and γ = 90.06° (Yan et al., RSC Adv., 2014; COD 7218413). The relaxed volume is 6.8% smaller. The relaxed crystal is more symmetric than the measured one: its cell's shape differs by strains of up to 2.6%, and its atoms are displaced by up to 0.24 Å."], "notes_on_the_results": {"notes": ["DFT reaches this structure both by itself and after a learned potential has taken the relaxation's first steps. No distortion of lower symmetry was looked for, except any that an order of spins or orbitals brings, so the crystal may be unstable against one.", "Its volume ends 7% smaller than in the measured structure from which it began. The calculation leaves out thermal and zero-point expansion.", "The crystal's relaxation began in space group P-1 with 62 atoms in the primitive cell, and ended within 0.03 Å of the higher symmetry of space group C2/c.", "The strongest bonds, judged by their lengths, form separate C₁₇H₁₃N groups, and the shortest contact between those is H–H at 2.29 Å. Between atoms other than H it is C–C at 3.24 Å.", "No moments survive from a start with parallel spins.", "The band gap is direct, at Γ."]}, "run_times": {"relaxation_and_ground_state": ["The learned potential PET-MAD, first guess at the structure, which DFT may not use (62 atoms): 35 s on 4 vCPUs (AMD EPYC).", "r²SCAN+rVV10 single point, 2 runs (62 atoms, 18 k-points, spin-polarised): 11 to 12 s each on 16 vCPUs (AMD EPYC).", "r²SCAN+rVV10 relaxation, 5 runs (62 atoms): from 11 s (24 k-points, 2 steps) to 23 s (90 k-points, 2 steps) on 16 vCPUs (AMD EPYC), summing to 85 s.", "r²SCAN+rVV10 single point with band energies, 2 runs (62 atoms, 24 k-points): 14 s (bands at 30 k-points) and 34 s (bands at 103 k-points) on 16 vCPUs (AMD EPYC).", "Together these used 44 vCPU-minutes."]}}